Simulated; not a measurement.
{"formula": "CoNi2", "space_group": "Cm", "property": "magnetic ground state among collinear orders", "method": {"name": "r²SCAN", "program": "dft", "known_error": "On metals of V to Ni other than oxides and halides in our tests, it told rightly whether a magnet has a net moment or is an antiferromagnet in 82 of 96, made strong magnets' net moments 14% too large on average, and gave moments to 13 of 22 that have no magnetic order. Its competing phases and elements may have used any of our builds. Put on one zero, their energies agreed within 0.13 meV per atom in nine of ten, but about one magnetic run in fifty ended in another state."}, "notes": ["The moments are spins alone, and a site's is that within a sphere whose radius is about 0.4 of its atom's shortest bond.", "A label such as Co1 counts that element's sites, in the structure's order.", "Moments that are too large can reverse the polarisation's sign, as they do in iron.", "r²SCAN puts the magnetic metals Cr, Fe and Co too low in energy beside many of their compounds, so one that has been made can seem unstable, most of all where that element is among its competing phases.", "In our tests r²SCAN made most magnetic metals' net moments too large, a few by over half. A weak moment can be several times too large, and even a large one may not be real."], "caution": "Some of these results are doubtful; see the notes after them.", "structure": {"cell": {"a": 9.146, "b": 2.453, "c": 5.862, "beta": 105.22}, "sites": [["Co", "2a", 0, 0, 0], ["Co", "2a", 0.3328, 0, 0.6669], ["Ni", "2a", 0.0549, 0, 0.6133], ["Ni", "2a", 0.3899, 0, 0.2786], ["Ni", "2a", 0.6663, 0, 0.3344], ["Ni", "2a", 0.7232, 0, 0.9466]], "relaxed_in": "r²SCAN", "starting_structure": "a calculated one from the Alexandria database"}, "values": {"magnetic_order": "ferromagnetic", "kind_of_order_is_decided_in_this_method": true, "net_moment_μB_per_formula_unit": 3.33, "magnetisation_T": 1.22, "site_moments_μB": {"Co1": 2.01, "Co2": 2.01, "Ni1": 0.79, "Ni2": 0.79, "Ni3": 0.79, "Ni4": 0.81}, "spin_polarisation_at_fermi_level_percent": -75, "list_of_orders": [{"order": "parallel spins", "energy_meV_per_magnetic_atom": 0}, {"order": "spins opposed in none of the Co1–Ni1 pairs at 2.45 Å, none of the Co1–Ni2 pairs at 2.46 Å and all of the Ni1–Ni2 pairs at 2.46 Å (0.5 to 0.8 μB on only 3/4 of the Ni)", "energy_meV_per_magnetic_atom": 60}, {"order": "spins opposed in none of the Co1–Ni1 pairs at 2.45 Å, none of the Co1–Ni2 pairs at 2.46 Å, all of the Ni2–Ni3 pairs at 2.46 Å, none of the Co2–Ni3 pairs at 2.46 Å, none of the Ni3–Ni4 pairs at 2.46 Å and none of the Ni1–Ni2 pairs at 2.46 Å (0.2 to 0.8 μB on Ni)", "energy_meV_per_magnetic_atom": 82}, {"order": "spins opposed in all of the Co1–Ni1 pairs at 2.45 Å, all of the Co1–Ni2 pairs at 2.46 Å, none of the Ni2–Ni3 pairs at 2.46 Å, none of the Co2–Ni3 pairs at 2.46 Å, none of the Ni3–Ni4 pairs at 2.46 Å and none of the Ni1–Ni2 pairs at 2.46 Å (0.6 μB on Ni)", "energy_meV_per_magnetic_atom": 139}]}, "ground_state": {"method": "r²SCAN", "program": "dft", "energy_above_hull_meV_per_atom": 34}, "notes_on_the_results": {"notes": ["By their coarse meshes of k-points, the list's energies can be several meV off.", "The polarisation is averaged over about 0.1 eV, and is negative since it favours the minority spin.", "Another structure of this formula, one from Alexandria in space group Immm, lies 29 meV per atom below the crystal.", "This is the lowest state found from 47 collinear starts. The list's distances and energies, per Co or Ni atom, are from rougher runs with fewer k-points, on the structure relaxed from parallel spins. With the two compared states relaxed and with the full k-points, the best other state (spins opposed in none of the Co1–Ni1 pairs at 2.45 Å, none of Co1–Ni2 at 2.46 Å, none of Ni2–Ni3 at 2.46 Å, all of Co2–Ni3 at 2.46 Å, none of Ni3–Ni4 at 2.46 Å and all of Ni1–Ni2 at 2.46 Å) lies 59 meV per Co or Ni atom higher. The list leaves out further states, from +88 up."]}}